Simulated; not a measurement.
{"formula": "K2NbCl6", "space_group": "P4/mnc", "property": "infrared spectrum", "method": {"name": "PBEsol+U (U = 3.5 eV on Nb), from the harmonic vibrations at Γ and the Born charges", "program": "dft", "known_error": "In our tests of r²SCAN on 200 measured infrared and Raman lines of 41 crystals, half of the frequencies were within 1.6% and nine in ten within 7%, soft ones worst, but no intensity was compared with a measurement; none of those tests was on a magnet or was in PBEsol+U."}, "notes": ["By symmetry, the optical modes are 3A1g + 3B1g + 2B2g + 6Eg, seen in Raman spectra alone; 3A2u + 9Eu, seen in infrared spectra alone; and 3A1u + 4A2g + 2B1u + B2u, seen in neither.", "Only a few kinds of bond are examined in naming a mode's motion, so it may also stretch others.", "The magnetic order has less symmetry than the atoms, and the modes are averaged over its domains, so any splitting that it causes is left out.", "The lines are at their harmonic, transverse frequencies, and a negative one is imaginary. Stability away from Γ wasn't calculated. Intensities are areas, averaged over directions and for a mole of the formula as it's written. A relative one has the largest as 100, and is null where symmetry forbids the line. Brackets give the direction of the field that is absorbed. Only the main shares of the kinetic energy are given.", "The remaining notes are on the crystal's structure and ground state.", "Without a U, the gap in r²SCAN+rVV10 of a compound with moments on an open d shell can be several times too narrow.", "r²SCAN+rVV10 can choose the wrong magnetic order, or give one to a crystal that really has none."], "caution": "Some of these results are doubtful; see the notes after them.", "structure": {"cell": {"a": 6.758, "c": 10.37}, "sites": [["K", "4d", 0, 0.5, 0.25], ["Nb", "2a", 0, 0, 0], ["Cl", "4e", 0, 0, 0.2363], ["Cl", "8h", 0.1974, 0.2962, 0]], "relaxed_in": "r²SCAN+rVV10", "starting_structure": "a calculated one from the Materials Project"}, "values": {"infrared_active_lines": 12, "strongest_line_cm-1": 316, "its_intensity_km_per_mol": 671, "total_intensity_km_per_mol": 1503, "highest_polar_longitudinal_frequency_cm-1": 356, "lines": [{"frequency_cm-1": -9, "symmetry": "Eg", "relative_intensity": null, "raman_active": true, "kinetic_energy": "Cl 63%, K 37%", "motion": "turns NbCl₆ groups"}, {"frequency_cm-1": 35, "symmetry": "Eu (⊥ c)", "relative_intensity": 3, "raman_active": false, "kinetic_energy": "Cl 41%, K 32%, Nb 27%", "motion": "shifts NbCl₆ groups"}, {"frequency_cm-1": 46, "symmetry": "Eg", "relative_intensity": null, "raman_active": true, "kinetic_energy": "K 62%, Cl 38%"}, {"frequency_cm-1": 47, "symmetry": "Eu (⊥ c)", "relative_intensity": 11, "raman_active": false, "kinetic_energy": "K 54%, Cl 34%"}, {"frequency_cm-1": 49, "symmetry": "A2g", "relative_intensity": null, "raman_active": false, "kinetic_energy": "Cl 86%", "motion": "turns NbCl₆ groups"}, {"frequency_cm-1": 55, "symmetry": "B1u", "relative_intensity": null, "raman_active": false, "kinetic_energy": "K 64%, Cl 36%"}, {"frequency_cm-1": 65, "symmetry": "Eg", "relative_intensity": null, "raman_active": true, "kinetic_energy": "Cl 86%", "motion": "turns NbCl₆ groups"}, {"frequency_cm-1": 66, "symmetry": "A1u", "relative_intensity": null, "raman_active": false, "kinetic_energy": "Cl 59%, Nb 41%", "motion": "shifts NbCl₆ groups"}, {"frequency_cm-1": 66, "symmetry": "A1g", "relative_intensity": null, "raman_active": true, "kinetic_energy": "Cl 100%", "motion": "turns NbCl₆ groups"}, {"frequency_cm-1": 76, "symmetry": "B1g", "relative_intensity": null, "raman_active": true, "kinetic_energy": "K 95%"}, {"frequency_cm-1": 78, "symmetry": "Eu (⊥ c)", "relative_intensity": 10, "raman_active": false, "kinetic_energy": "K 67%, Cl 29%"}, {"frequency_cm-1": 82, "symmetry": "Eg", "relative_intensity": null, "raman_active": true, "kinetic_energy": "K 83%, Cl 17%"}, {"frequency_cm-1": 94, "symmetry": "A2u (∥ c)", "relative_intensity": 13, "raman_active": false, "kinetic_energy": "K 78%"}, {"frequency_cm-1": 96, "symmetry": "Eu (⊥ c)", "relative_intensity": 1, "raman_active": false, "kinetic_energy": "Cl 95%", "motion": "bends NbCl₆ groups"}, {"frequency_cm-1": 97, "symmetry": "Eu (⊥ c)", "relative_intensity": 2, "raman_active": false, "kinetic_energy": "Cl 81%, K 18%", "motion": "bends NbCl₆ groups"}, {"frequency_cm-1": 108, "symmetry": "B2u", "relative_intensity": null, "raman_active": false, "kinetic_energy": "Cl 100%", "motion": "bends NbCl₆ groups"}, {"frequency_cm-1": 123, "symmetry": "B1u", "relative_intensity": null, "raman_active": false, "kinetic_energy": "Cl 64%, K 36%", "motion": "bends NbCl₆ groups"}, {"frequency_cm-1": 123, "symmetry": "A2g", "relative_intensity": null, "raman_active": false, "kinetic_energy": "K 85%"}, {"frequency_cm-1": 137, "symmetry": "Eg", "relative_intensity": null, "raman_active": true, "kinetic_energy": "Cl 100%", "motion": "bends NbCl₆ groups"}, {"frequency_cm-1": 147, "symmetry": "Eu (⊥ c)", "relative_intensity": 11, "raman_active": false, "kinetic_energy": "Cl 71%, Nb 29%", "motion": "bends NbCl₆ groups"}, {"frequency_cm-1": 147, "symmetry": "Eg", "relative_intensity": null, "raman_active": true, "kinetic_energy": "Cl 97%", "motion": "bends NbCl₆ groups"}, {"frequency_cm-1": 151, "symmetry": "Eu (⊥ c)", "relative_intensity": 6, "raman_active": false, "kinetic_energy": "Cl 71%, Nb 25%", "motion": "bends NbCl₆ groups"}, {"frequency_cm-1": 159, "symmetry": "A2u (∥ c)", "relative_intensity": 7, "raman_active": false, "kinetic_energy": "Cl 75%, Nb 23%", "motion": "bends NbCl₆ groups"}, {"frequency_cm-1": 160, "symmetry": "A1u", "relative_intensity": null, "raman_active": false, "kinetic_energy": "Cl 84%, Nb 16%", "motion": "bends NbCl₆ groups"}, {"frequency_cm-1": 163, "symmetry": "B1g", "relative_intensity": null, "raman_active": true, "kinetic_energy": "Cl 99%", "motion": "bends NbCl₆ groups"}, {"frequency_cm-1": 164, "symmetry": "B2g", "relative_intensity": null, "raman_active": true, "kinetic_energy": "Cl 100%", "motion": "bends NbCl₆ groups"}, {"frequency_cm-1": 206, "symmetry": "B1g", "relative_intensity": null, "raman_active": true, "kinetic_energy": "Cl 96%", "motion": "stretches Nb–Cl antisymmetrically"}, {"frequency_cm-1": 237, "symmetry": "B2g", "relative_intensity": null, "raman_active": true, "kinetic_energy": "Cl 100%", "motion": "stretches Nb–Cl antisymmetrically"}, {"frequency_cm-1": 261, "symmetry": "A1g", "relative_intensity": null, "raman_active": true, "kinetic_energy": "Cl 100%", "motion": "stretches Nb–Cl antisymmetrically"}, {"frequency_cm-1": 278, "symmetry": "A2g", "relative_intensity": null, "raman_active": false, "kinetic_energy": "Cl 99%", "motion": "stretches Nb–Cl antisymmetrically"}, {"frequency_cm-1": 304, "symmetry": "A2u (∥ c)", "relative_intensity": 45, "raman_active": false, "kinetic_energy": "Cl 58%, Nb 42%", "motion": "stretches Nb–Cl antisymmetrically"}, {"frequency_cm-1": 313, "symmetry": "A1u", "relative_intensity": null, "raman_active": false, "kinetic_energy": "Cl 57%, Nb 43%", "motion": "stretches Nb–Cl antisymmetrically"}, {"frequency_cm-1": 316, "symmetry": "Eu (⊥ c)", "relative_intensity": 100, "raman_active": false, "kinetic_energy": "Cl 61%, Nb 39%", "motion": "stretches Nb–Cl antisymmetrically"}, {"frequency_cm-1": 316, "symmetry": "Eu (⊥ c)", "relative_intensity": 15, "raman_active": false, "kinetic_energy": "Cl 61%, Nb 39%", "motion": "stretches Nb–Cl antisymmetrically"}, {"frequency_cm-1": 323, "symmetry": "A2g", "relative_intensity": null, "raman_active": false, "kinetic_energy": "Cl 100%", "motion": "stretches Nb–Cl symmetrically"}, {"frequency_cm-1": 325, "symmetry": "A1g", "relative_intensity": null, "raman_active": true, "kinetic_energy": "Cl 100%", "motion": "stretches Nb–Cl symmetrically"}]}, "ground_state": {"method": "r²SCAN+rVV10", "program": "dft", "energy_above_hull_meV_per_atom": 0, "magnetic_order": "ferromagnetic", "kind_of_order_is_decided_in_this_method": false}, "notes_on_the_results": {"notes": ["In r²SCAN+rVV10 the gap is under 0.3 eV, so the crystal was relaxed again in PBEsol+U, with a U of 3.5 eV on Nb. These results are for that crystal, and the structure that is given is the one from which it began. The new cell is 3.2% larger, and its gap on the k-mesh is 1.40 eV.", "The Born charges, as means over directions and each element's atoms, are 1.25 for K, 4.02 for Nb and −1.09 for Cl. A line's dipole needn't follow from the mean Born charges, since their principal values run from −1.99 to −0.65 for Cl.", "The lowest vibration at Γ, at 9i cm⁻¹, is too near zero to tell whether the crystal would distort.", "The remaining notes are on the crystal's structure and ground state.", "The magnetic order is undecided, since the lowest states are too close to rank with confidence.", "A distortion to a lower symmetry strains the crystal by up to 0.5% and shifts atoms by up to 0.01 Å, which is averaged out in the structure that is given."]}, "run_times": {"this_property": ["PBEsol+U single point, 4 runs (18 atoms, spin-polarised): from 16 s (18 k-points, light settings) to 27 s (24 k-points) on 4 vCPUs (AMD EPYC), summing to 83 s.", "PBEsol+U search for the lowest filling of the orbitals, 2 runs (18 atoms, 8 k-points, spin-polarised, light settings): 14 s to 5.4 min each on 4 vCPUs (AMD EPYC).", "PBEsol+U relaxation, 2 runs (18 atoms, spin-polarised): 18 s (90 k-points, 2 steps) and 21 s (24 k-points, 7 steps) on 16 vCPUs (AMD EPYC).", "PBEsol+U single point with band energies, 2 runs (18 atoms, 90 k-points, spin-polarised): 14 s (bands at 9 k-points) and 22 s (bands at 44 k-points) on 16 vCPUs (AMD EPYC).", "PBEsol+U DFPT Γ-point phonons, permittivity and Born charges with their ground state (18 atoms, 75 k-points, 144-point k-mesh for the field's response in a reduced basis, spin-polarised): 26 min on 16 vCPUs (AMD EPYC).", "Together these used 7.8 vCPU-hours."]}}